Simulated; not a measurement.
{"formula": "Ca2P2S6", "space_group": "P2_1/c", "property": "infrared spectrum", "method": {"name": "r²SCAN, from the harmonic vibrations at Γ and the Born charges", "program": "dft", "known_error": "In our tests of r²SCAN on 200 measured infrared and Raman lines of 41 crystals, half of the frequencies were within 1.6% and nine in ten within 7%, soft ones worst, but no intensity was compared with a measurement."}, "notes": ["By symmetry, the optical modes are 15Ag + 15Bg, seen in Raman spectra alone; and 14Au + 13Bu, seen in infrared spectra alone.", "The lines are at their harmonic, transverse frequencies. Stability away from Γ wasn't calculated. Intensities are areas, averaged over directions and for a mole of the formula as it's written. A relative one has the largest as 100, and is null where symmetry forbids the line. Brackets give the direction of the field that is absorbed. Only the main shares of the kinetic energy are given. A line with no motion named may still stretch bonds.", "The remaining notes are on the crystal's structure and ground state.", "The gap in r²SCAN is typically 20 to 30% too narrow, by our tests."], "values": {"infrared_active_lines": 27, "strongest_line_cm-1": 579, "its_intensity_km_per_mol": 684, "total_intensity_km_per_mol": 3296, "highest_polar_longitudinal_frequency_cm-1": 625, "lines": [{"frequency_cm-1": 69, "symmetry": "Au (∥ b)", "relative_intensity": 0, "raman_active": false, "kinetic_energy": "S 58%, Ca 30%"}, {"frequency_cm-1": 76, "symmetry": "Bg", "relative_intensity": null, "raman_active": true, "kinetic_energy": "S 61%, Ca 33%", "motion": "turns P₂S₆ groups"}, {"frequency_cm-1": 91, "symmetry": "Bu (⊥ b)", "relative_intensity": 5, "raman_active": false, "kinetic_energy": "S 58%, P 28%", "motion": "shifts P₂S₆ groups"}, {"frequency_cm-1": 96, "symmetry": "Ag", "relative_intensity": null, "raman_active": true, "kinetic_energy": "S 54%, Ca 43%", "motion": "turns P₂S₆ groups"}, {"frequency_cm-1": 101, "symmetry": "Au (∥ b)", "relative_intensity": 0, "raman_active": false, "kinetic_energy": "S 50%, Ca 34%, P 16%"}, {"frequency_cm-1": 105, "symmetry": "Ag", "relative_intensity": null, "raman_active": true, "kinetic_energy": "Ca 47%, S 45%"}, {"frequency_cm-1": 111, "symmetry": "Ag", "relative_intensity": null, "raman_active": true, "kinetic_energy": "Ca 63%, S 35%"}, {"frequency_cm-1": 115, "symmetry": "Bg", "relative_intensity": null, "raman_active": true, "kinetic_energy": "S 64%, Ca 29%", "motion": "turns P₂S₆ groups"}, {"frequency_cm-1": 122, "symmetry": "Bu (⊥ b)", "relative_intensity": 18, "raman_active": false, "kinetic_energy": "S 64%, Ca 34%", "motion": "bends P₂S₆ groups"}, {"frequency_cm-1": 126, "symmetry": "Au (∥ b)", "relative_intensity": 0, "raman_active": false, "kinetic_energy": "S 49%, Ca 41%"}, {"frequency_cm-1": 128, "symmetry": "Bg", "relative_intensity": null, "raman_active": true, "kinetic_energy": "S 56%, Ca 38%"}, {"frequency_cm-1": 131, "symmetry": "Bu (⊥ b)", "relative_intensity": 40, "raman_active": false, "kinetic_energy": "Ca 50%, S 42%"}, {"frequency_cm-1": 133, "symmetry": "Ag", "relative_intensity": null, "raman_active": true, "kinetic_energy": "S 61%, Ca 34%"}, {"frequency_cm-1": 140, "symmetry": "Au (∥ b)", "relative_intensity": 3, "raman_active": false, "kinetic_energy": "S 71%, P 22%", "motion": "shifts P₂S₆ groups"}, {"frequency_cm-1": 142, "symmetry": "Ag", "relative_intensity": null, "raman_active": true, "kinetic_energy": "S 62%, Ca 37%", "motion": "turns P₂S₆ groups"}, {"frequency_cm-1": 145, "symmetry": "Bg", "relative_intensity": null, "raman_active": true, "kinetic_energy": "S 50%, Ca 46%"}, {"frequency_cm-1": 146, "symmetry": "Bu (⊥ b)", "relative_intensity": 13, "raman_active": false, "kinetic_energy": "S 60%, Ca 37%"}, {"frequency_cm-1": 149, "symmetry": "Au (∥ b)", "relative_intensity": 23, "raman_active": false, "kinetic_energy": "Ca 67%, S 24%"}, {"frequency_cm-1": 157, "symmetry": "Bg", "relative_intensity": null, "raman_active": true, "kinetic_energy": "S 61%, Ca 38%"}, {"frequency_cm-1": 161, "symmetry": "Au (∥ b)", "relative_intensity": 4, "raman_active": false, "kinetic_energy": "S 61%, Ca 35%", "motion": "bends P₂S₆ groups"}, {"frequency_cm-1": 162, "symmetry": "Bu (⊥ b)", "relative_intensity": 24, "raman_active": false, "kinetic_energy": "Ca 71%, S 22%"}, {"frequency_cm-1": 165, "symmetry": "Ag", "relative_intensity": null, "raman_active": true, "kinetic_energy": "S 48%, Ca 47%"}, {"frequency_cm-1": 177, "symmetry": "Bg", "relative_intensity": null, "raman_active": true, "kinetic_energy": "Ca 75%, S 24%"}, {"frequency_cm-1": 178, "symmetry": "Au (∥ b)", "relative_intensity": 14, "raman_active": false, "kinetic_energy": "S 67%, Ca 27%", "motion": "bends P₂S₆ groups"}, {"frequency_cm-1": 184, "symmetry": "Bu (⊥ b)", "relative_intensity": 13, "raman_active": false, "kinetic_energy": "S 73%, Ca 23%", "motion": "bends P₂S₆ groups"}, {"frequency_cm-1": 194, "symmetry": "Ag", "relative_intensity": null, "raman_active": true, "kinetic_energy": "S 88%", "motion": "bends P₂S₆ groups"}, {"frequency_cm-1": 195, "symmetry": "Au (∥ b)", "relative_intensity": 0, "raman_active": false, "kinetic_energy": "S 76%, Ca 19%", "motion": "bends P₂S₆ groups"}, {"frequency_cm-1": 199, "symmetry": "Bu (⊥ b)", "relative_intensity": 4, "raman_active": false, "kinetic_energy": "S 89%", "motion": "bends P₂S₆ groups"}, {"frequency_cm-1": 202, "symmetry": "Bg", "relative_intensity": null, "raman_active": true, "kinetic_energy": "S 72%", "motion": "bends P₂S₆ groups"}, {"frequency_cm-1": 214, "symmetry": "Ag", "relative_intensity": null, "raman_active": true, "kinetic_energy": "S 82%", "motion": "bends P₂S₆ groups"}, {"frequency_cm-1": 224, "symmetry": "Bg", "relative_intensity": null, "raman_active": true, "kinetic_energy": "S 84%", "motion": "bends P₂S₆ groups"}, {"frequency_cm-1": 227, "symmetry": "Ag", "relative_intensity": null, "raman_active": true, "kinetic_energy": "S 92%", "motion": "bends P₂S₆ groups"}, {"frequency_cm-1": 231, "symmetry": "Bg", "relative_intensity": null, "raman_active": true, "kinetic_energy": "S 92%", "motion": "bends P₂S₆ groups"}, {"frequency_cm-1": 231, "symmetry": "Au (∥ b)", "relative_intensity": 0, "raman_active": false, "kinetic_energy": "S 85%", "motion": "bends P₂S₆ groups"}, {"frequency_cm-1": 241, "symmetry": "Bu (⊥ b)", "relative_intensity": 16, "raman_active": false, "kinetic_energy": "S 85%", "motion": "bends P₂S₆ groups"}, {"frequency_cm-1": 251, "symmetry": "Au (∥ b)", "relative_intensity": 1, "raman_active": false, "kinetic_energy": "S 88%", "motion": "bends P₂S₆ groups"}, {"frequency_cm-1": 256, "symmetry": "Bu (⊥ b)", "relative_intensity": 5, "raman_active": false, "kinetic_energy": "S 80%", "motion": "bends P₂S₆ groups"}, {"frequency_cm-1": 265, "symmetry": "Ag", "relative_intensity": null, "raman_active": true, "kinetic_energy": "S 79%, P 17%", "motion": "bends P₂S₆ groups"}, {"frequency_cm-1": 267, "symmetry": "Bg", "relative_intensity": null, "raman_active": true, "kinetic_energy": "S 81%, P 18%", "motion": "bends P₂S₆ groups"}, {"frequency_cm-1": 277, "symmetry": "Ag", "relative_intensity": null, "raman_active": true, "kinetic_energy": "S 79%, P 16%", "motion": "bends P₂S₆ groups"}, {"frequency_cm-1": 280, "symmetry": "Bg", "relative_intensity": null, "raman_active": true, "kinetic_energy": "S 80%", "motion": "bends P₂S₆ groups"}, {"frequency_cm-1": 290, "symmetry": "Bu (⊥ b)", "relative_intensity": 22, "raman_active": false, "kinetic_energy": "S 57%, P 40%", "motion": "bends P₂S₆ groups"}, {"frequency_cm-1": 299, "symmetry": "Au (∥ b)", "relative_intensity": 34, "raman_active": false, "kinetic_energy": "S 58%, P 36%", "motion": "bends P₂S₆ groups"}, {"frequency_cm-1": 387, "symmetry": "Bg", "relative_intensity": null, "raman_active": true, "kinetic_energy": "S 82%, P 18%", "motion": "stretches P–P"}, {"frequency_cm-1": 389, "symmetry": "Ag", "relative_intensity": null, "raman_active": true, "kinetic_energy": "S 82%, P 18%", "motion": "stretches P–P"}, {"frequency_cm-1": 447, "symmetry": "Au (∥ b)", "relative_intensity": 18, "raman_active": false, "kinetic_energy": "S 77%, P 23%", "motion": "stretches P–S symmetrically"}, {"frequency_cm-1": 449, "symmetry": "Bu (⊥ b)", "relative_intensity": 15, "raman_active": false, "kinetic_energy": "S 80%, P 20%", "motion": "stretches P–S symmetrically"}, {"frequency_cm-1": 560, "symmetry": "Ag", "relative_intensity": null, "raman_active": true, "kinetic_energy": "P 73%, S 27%", "motion": "stretches P–S"}, {"frequency_cm-1": 561, "symmetry": "Bg", "relative_intensity": null, "raman_active": true, "kinetic_energy": "P 76%, S 24%", "motion": "stretches P–S"}, {"frequency_cm-1": 577, "symmetry": "Ag", "relative_intensity": null, "raman_active": true, "kinetic_energy": "P 69%, S 31%", "motion": "stretches P–S antisymmetrically"}, {"frequency_cm-1": 579, "symmetry": "Bu (⊥ b)", "relative_intensity": 100, "raman_active": false, "kinetic_energy": "P 61%, S 39%", "motion": "stretches P–S antisymmetrically"}, {"frequency_cm-1": 587, "symmetry": "Bg", "relative_intensity": null, "raman_active": true, "kinetic_energy": "P 65%, S 34%", "motion": "stretches P–S antisymmetrically"}, {"frequency_cm-1": 592, "symmetry": "Au (∥ b)", "relative_intensity": 25, "raman_active": false, "kinetic_energy": "P 61%, S 38%", "motion": "stretches P–S antisymmetrically"}, {"frequency_cm-1": 594, "symmetry": "Ag", "relative_intensity": null, "raman_active": true, "kinetic_energy": "P 65%, S 35%", "motion": "stretches P–S antisymmetrically"}, {"frequency_cm-1": 608, "symmetry": "Au (∥ b)", "relative_intensity": 28, "raman_active": false, "kinetic_energy": "P 61%, S 39%", "motion": "stretches P–S antisymmetrically"}, {"frequency_cm-1": 609, "symmetry": "Bu (⊥ b)", "relative_intensity": 56, "raman_active": false, "kinetic_energy": "P 62%, S 37%", "motion": "stretches P–S antisymmetrically"}, {"frequency_cm-1": 609, "symmetry": "Bg", "relative_intensity": null, "raman_active": true, "kinetic_energy": "P 65%, S 34%", "motion": "stretches P–S antisymmetrically"}]}, "structure": {"cell": {"a": 6.575, "b": 7.316, "c": 11.135, "beta": 124.07}, "sites": [["Ca", "4e", 0.2134, 0.1193, 0.2525], ["P", "4e", 0.1351, 0.6087, 0.0659], ["S", "4e", 0.0797, 0.1937, 0.9324], ["S", "4e", 0.2748, 0.6933, 0.9531], ["S", "4e", 0.3832, 0.0067, 0.7592]], "relaxed_in": "r²SCAN", "starting_structure": "a calculated one from the Materials Project"}, "ground_state": {"method": "r²SCAN", "program": "dft", "energy_above_hull_meV_per_atom": 0, "magnetic_order": "none"}, "notes_on_the_results": {"notes": ["The Born charges, as means over directions and each element's atoms, are 2.53 for Ca, 2.12 for P and −1.55 for S."]}, "run_times": {"this_property": ["r²SCAN DFPT Γ-point phonons, permittivity and Born charges with their ground state (20 atoms, 24 k-points, further k-points of its own for the field's response): 45 s on 16 vCPUs (AMD EPYC)."]}}